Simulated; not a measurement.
{"formula": "Fe2Ni", "space_group": "C2/m", "property": "magnetic ground state among collinear orders", "method": {"name": "r²SCAN", "program": "dft", "known_error": "On metals of V to Ni other than oxides and halides in our tests, it told rightly whether a magnet has a net moment or is an antiferromagnet in 82 of 96, made strong magnets' net moments 14% too large on average, and gave moments to 13 of 22 that have no magnetic order. Its competing phases and elements may have used one too. Put on one zero, their energies agreed within 0.13 meV per atom in nine of ten, but about one magnetic run in fifty ended in another state."}, "notes": ["The moments are spins alone, and a site's is that within a sphere whose radius is about 0.4 of its atom's shortest bond.", "A label such as Fe1 counts that element's sites, in the structure's order.", "Moments that are too large can reverse the polarisation's sign, as they do in iron.", "r²SCAN puts the magnetic metals Cr, Fe and Co too low in energy beside many of their compounds, so one that has been made can seem unstable, most of all where that element is among its competing phases.", "In our tests r²SCAN made most magnetic metals' net moments too large, a few by over half. A weak moment can be several times too large, and even a large one may not be real."], "caution": "Some of these results are doubtful; see the notes after them.", "values": {"magnetic_order": "ferromagnetic", "kind_of_order_is_decided_in_this_method": true, "net_moment_μB_per_formula_unit": 6.41, "magnetisation_T": 2.17, "site_moments_μB": {"Fe1": 2.95, "Fe2": 2.97, "Fe3": 2.86, "Ni": 0.9}, "spin_polarisation_at_fermi_level_percent": -66, "list_of_orders": [{"order": "parallel spins", "energy_meV_per_magnetic_atom": 0}, {"order": "spins opposed in half of the Fe2–Fe3 pairs at 2.46 Å, none of the Fe3–Fe3 pairs at 2.47 Å and none of the Fe1–Fe3 pairs at 2.47 Å", "energy_meV_per_magnetic_atom": 98}, {"order": "spins opposed in none of the Fe2–Fe3 pairs at 2.46 Å, all of the Fe3–Fe3 pairs at 2.47 Å and none of the Fe1–Fe3 pairs at 2.47 Å", "energy_meV_per_magnetic_atom": 130}, {"order": "spins opposed in all of the Fe2–Fe3 pairs at 2.46 Å, none of the Fe3–Fe3 pairs at 2.47 Å and none of the Fe1–Fe3 pairs at 2.47 Å", "energy_meV_per_magnetic_atom": 172}]}, "structure": {"cell": {"a": 8.916, "b": 2.885, "c": 5.646, "beta": 108.36}, "sites": [["Fe", "2a", 0, 0, 0], ["Fe", "2c", 0, 0, 0.5], ["Fe", "4i", 0.3322, 0, 0.1691], ["Ni", "4i", 0.3378, 0, 0.6717]], "relaxed_in": "r²SCAN", "starting_structure": "a calculated one from the Alexandria database"}, "ground_state": {"method": "r²SCAN", "program": "dft", "energy_above_hull_meV_per_atom": 47}, "notes_on_the_results": {"notes": ["By their coarse meshes of k-points, the list's energies can be several meV off.", "The polarisation is averaged over about 0.1 eV, and is negative since it favours the minority spin.", "The crystal's relaxation moved far from the starting structure.", "Another structure of this formula, one from Alexandria in space group Cmcm, lies 10 meV per atom below the crystal.", "This is the lowest state found from 21 collinear starts. The list's distances and energies, per Fe or Ni atom, are from rougher runs with fewer k-points, on the structure relaxed from parallel spins. With the two compared states relaxed and with the full k-points, the best other state lies 94 meV per Fe or Ni atom higher. The list leaves out further states, from +142 up."]}}